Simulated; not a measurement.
{"formula": "BiFePaO6", "space_group": "Cmm2", "property": "electric field gradients and quadrupole couplings", "method": {"name": "r²SCAN+U (U = 2.5 eV on Fe)", "program": "dft", "known_error": "In our tests on 74 crystals, none a known magnet or with a U, 83 quadrupole couplings lay typically 10% from the measured ones, but small ones can be far off, and in four salts with nearly degenerate d orbitals Fe's Mössbauer splittings were mostly 1.6 to 3 times too large."}, "notes": ["The gradients are for atoms at rest. Vzz is the tensor's principal value of largest size. A coupling is the size of eQVzz/h, for the isotope's tabulated quadrupole moment Q (Stone, IAEA, INDC(NDS)-0833, 2021, and for Bi arXiv:2503.19488). A site's number counts its element's sites in the structure's order. The gradients are calculated with harder PAW data than usual, which can change the gradients at elements other than Bi by about a tenth.", "Spin–orbit coupling is left out, which can move the gradients at and beside Bi and Pa. In our tests it moved some heavy elements' by next to nothing, and Bi's in Bi₂Se₃ by over half.", "The gradients are those of the magnetic state, whose order, uneven filling of the orbitals or slight distortion can give a site a gradient or an asymmetry that the structure's symmetry forbids. Where it makes a site's atoms differ, the largest is given. An NQR line leaves out the hyperfine field of that order, which would split it.", "The remaining notes are on the crystal's structure and ground state.", "Few compounds of Pa have been made, so a missing competing phase is likelier than usual.", "In our tests on oxides, the gap in r²SCAN with a U missed measured ones by 0.5 eV on average, and was about as often too wide as too narrow.", "r²SCAN+U can choose the wrong magnetic order, or give one to a crystal that really has none."], "caution": "Some of these results are doubtful; see the notes after them.", "structure": {"cell": {"a": 6.923, "b": 7.1, "c": 10.073}, "sites": [["Bi", "2a", 0, 0, 0], ["Bi", "2b", 0, 0.5, 0.4988], ["Fe", "2a", 0, 0, 0.3356], ["Fe", "2b", 0, 0.5, 0.8352], ["Pa", "2a", 0, 0, 0.6679], ["Pa", "2b", 0, 0.5, 0.1647], ["O", "4d", 0.2898, 0, 0.3176], ["O", "4d", 0.3057, 0, 0.6931], ["O", "4d", 0.3069, 0, 0.9929], ["O", "4e", 0, 0.1766, 0.4916], ["O", "4e", 0, 0.1866, 0.1629], ["O", "4e", 0, 0.2021, 0.8438]], "relaxed_in": "r²SCAN+U (U = 2.5 eV on Fe)", "starting_structure": "a calculated one from the Alexandria database"}, "values": {"sites": {"Bi1": {"Vzz_1e21_V_per_m2": -12.2, "asymmetry": 0.48, "Vzz_axis": "along c", "isotope": "209Bi", "quadrupole_coupling_size_MHz": 124, "highest_NQR_line_MHz": 20.3}, "Bi2": {"Vzz_1e21_V_per_m2": 10.3, "asymmetry": 0.52, "Vzz_axis": "along a", "isotope": "209Bi", "quadrupole_coupling_size_MHz": 105, "highest_NQR_line_MHz": 17.1}, "Fe1": {"Vzz_1e21_V_per_m2": 4.16, "asymmetry": 0.2}, "Fe2": {"Vzz_1e21_V_per_m2": 4.95, "asymmetry": 0.36}, "Pa1": {"Vzz_1e21_V_per_m2": null}, "Pa2": {"Vzz_1e21_V_per_m2": null}, "O1": {"Vzz_1e21_V_per_m2": 4.0, "asymmetry": 0.88, "isotope": "17O", "quadrupole_coupling_size_MHz": 2.48, "highest_NQR_line_MHz": 0.669}, "O2": {"Vzz_1e21_V_per_m2": 2.66, "asymmetry": 0.85, "isotope": "17O", "quadrupole_coupling_size_MHz": 1.65, "highest_NQR_line_MHz": 0.447}, "O3": {"Vzz_1e21_V_per_m2": 9.17, "asymmetry": 0.39, "isotope": "17O", "quadrupole_coupling_size_MHz": 5.68, "highest_NQR_line_MHz": 1.66}, "O4": {"Vzz_1e21_V_per_m2": 3.3, "asymmetry": 0.74, "isotope": "17O", "quadrupole_coupling_size_MHz": 2.04, "highest_NQR_line_MHz": 0.564}, "O5": {"Vzz_1e21_V_per_m2": 9.7, "asymmetry": 0.5, "isotope": "17O", "quadrupole_coupling_size_MHz": 6.0, "highest_NQR_line_MHz": 1.72}, "O6": {"Vzz_1e21_V_per_m2": 10.8, "asymmetry": 0.63, "isotope": "17O", "quadrupole_coupling_size_MHz": 6.69, "highest_NQR_line_MHz": 1.88}}}, "ground_state": {"method": "r²SCAN+U", "program": "dft", "energy_above_hull_meV_per_atom": 129, "magnetic_order": "ferrimagnetic"}, "notes_on_the_results": {"notes": ["In 10²¹ V/m², Vzz comes out as +62.4 (asymmetry 0.37) at Pa1 and +22.4 (asymmetry 0.57) at Pa2. That isn't given as a value, since the f shell may be partly filled, and this calculation can't be relied on for which of its orbitals are filled.", "By Löwdin's projections, Bi1's p orbital along the axis of Vzz holds 0.56 electrons, and the two across it 0.55 each on average; Bi2's p orbital along the axis of Vzz holds 0.49 electrons, and the two across it 0.51 each on average. These counts move charge from anions to cations, so they compare only between sites with like neighbours, and to about 0.03 electron. In our tests an imbalance of under 0.2 electron followed the gradient poorly.", "Where the asymmetry is near 1, Vzz's sign and axis say little.", "The remaining notes are on the crystal's structure and ground state.", "The crystal's relaxation began in space group P4_2nm with 18 atoms in the primitive cell, and didn't keep that symmetry.", "Its opposed Fe moments are equal, as in an antiferromagnet, and it counts as ferrimagnetic only because no symmetry relates their sites.", "Against the structure on which the magnetic orders were first compared, the lowest one's relaxation strains the crystal by up to 1.3% and shifts atoms by up to 0.18 Å."]}, "run_times": {"this_property": ["r²SCAN+U single point with electric field gradients (36 atoms, 432 k-points, spin-polarised, 800 eV cutoff): 13 min on 32 vCPUs (Intel Xeon).", "r²SCAN+U single point (36 atoms, 432 k-points, spin-polarised): 9.9 min on 16 vCPUs (Intel Xeon).", "Together these used 9.5 vCPU-hours."]}}